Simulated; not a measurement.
{"formula": "Ag2AlF6", "space_group": "P2_1/c", "property": "band gap", "method": {"name": "HSE06, without phonons or spin–orbit coupling", "program": "dft", "known_error": "In our tests HSE06 and r²SCAN disagreed on which magnets are half-metals, as on Co₂MnSi and Co₂FeSi, and we have no test of one spin's gap against measurement."}, "notes": ["HSE06 exaggerates a metal's splitting of the spins, and can make a half-metal of one that really has no such gap, or no moments.", "The calculation keeps the crystal's symmetry, so it could miss a gap that needs orbitals or charges to order, or atoms to pair.", "The remaining notes are on the crystal's structure and ground state.", "Without a U, r²SCAN can turn an insulating oxide or halide with moments into a metal.", "r²SCAN can give a metal moments that are too large, or that the real one lacks, and can choose the wrong order."], "caution": "The crystal's structure or ground state is in some doubt; see the notes after the results.", "structure": {"cell": {"a": 5.518, "b": 5.588, "c": 9.699, "beta": 122.45}, "sites": [["Ag", "4e", 0.3162, 0.0843, 0.7884], ["Al", "2a", 0, 0, 0], ["F", "4e", 0.024, 0.1025, 0.1874], ["F", "4e", 0.2357, 0.7464, 0.6098], ["F", "4e", 0.3113, 0.1766, 0.053]], "relaxed_in": "r²SCAN", "starting_structure": "a calculated one from the Alexandria database"}, "values": {"band_gap_eV": 0.0, "gap_of_one_spin_eV": 5.29, "sizes_of_the_largest_moments_within_atomic_spheres_μB": {"Ag": 0.34}}, "ground_state": {"method": "r²SCAN", "program": "dft", "energy_above_hull_meV_per_atom": 42, "band_gap_eV": 0.0, "magnetic_order": "ferromagnetic", "kind_of_order_is_decided_in_this_method": false}, "notes_on_the_results": {"notes": ["The valence and conduction bands overlap, by at least 0.04 eV.", "It is a half-metal in HSE06: the majority spin has a gap of 5.29 eV, with the Fermi level about 1.3 eV above the gap's lower edge.", "In r²SCAN it is a half-metal too.", "The remaining notes are on the crystal's structure and ground state.", "The magnetic order is undecided, since the lowest states are too close to rank with confidence."]}, "run_times": {"this_property": ["HSE06 single point with band energies (18 atoms, 60 k-points, bands at 16 k-points, spin-polarised): 1.9 min on 16 vCPUs (AMD EPYC).", "PBEsol+U single point, 2 runs (18 atoms, 12 k-points, spin-polarised): 7 to 11 s each on 4 vCPUs (AMD EPYC).", "PBEsol+U search for the lowest filling of the orbitals (18 atoms, 12 k-points, spin-polarised, light settings): 8 s on 4 vCPUs (AMD EPYC).", "HSE06 single point with band energies (18 atoms, 60 k-points, bands at 16 k-points, spin-polarised): 12 min on 16 vCPUs (AMD EPYC).", "Together these used 3.7 vCPU-hours."]}}